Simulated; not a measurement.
{"formula": "Ti3Sn7O20", "space_group": "Cmmm", "property": "lattice thermal conductivity", "of": {"temperature_K": 300}, "method": {"name": "the phonons' Boltzmann equation with three-phonon, four-phonon and isotope scattering, and wave-like tunnelling between branches, on forces from r²SCAN", "program": "The DFT code, phono3py 4.13 and FourPhonon 1.3, with our own scripts for the force constants", "known_error": "In our test of r²SCAN near 300 K on 44 crystals that are bonded in three dimensions, it lay typically 13% above single crystals' measured values and 50% above polycrystals', and one in ten was off by a factor of 2."}, "notes": ["The conductivity is a mean over directions, for the perfect lattice as it is at 0 K, whether or not that survives to this temperature.", "The force constants were fitted to the forces in 48 randomly displaced supercells, with Born charges found by perturbation theory with r²SCAN.", "The strongest bonds set the cubic forces' share, which says little of a loosely held atom.", "The carriers' medians are weighted by the heat that each mode carries, and that of the free path needn't be the product of the other two. These medians follow whichever modes still carry the heat, so more scattering can raise them.", "Branches are counted from the lowest at each wavevector.", "The phonons' mesh has 150 wavevectors, and a listed mode's share of the heat is that of all its equivalent wavevectors together. The modes nearest Γ also stand for the longer waves that the mesh misses, so their shares, and those of the lowest frequencies, depend on the mesh.", "Tunnelling between branches is in the conductivity, and is left out of the shares of the heat and of the medians.", "The crystal is taken as perfectly ordered, and any mixing of its elements on one kind of site, as in a solid solution, would usually lower the conductivity, and greatly if their masses differ widely.", "An element's sites are numbered in the order in which the structure lists them.", "Wavevectors q are in the reciprocal axes of the conventional cell.", "The values leave out spin–orbit coupling.", "The remaining notes are on the crystal's structure and ground state.", "The gap in r²SCAN is typically 20 to 30% too narrow, by our tests."], "values": {"conductivity_W_per_m_K": 16, "conductivity_by_axis_W_per_m_K": {"a": 16, "b": 15, "c": 19}, "isotopically_pure_conductivity_W_per_m_K": 17, "conductivity_in_100_nm_grains_W_per_m_K": 9.3, "conductivity_by_axis_within_one_100_nm_grain_W_per_m_K": {"a": 9.6, "b": 9.1, "c": 9.3}, "frequency_below_which_heat_is_carried_in_100_nm_grains_cm-1": {"50%": 108, "90%": 250}, "percent_of_heat_by_the_lowest_three_branches_in_100_nm_grains": 36, "lattice_thermal_diffusivity_mm2_per_s": 6.1, "isochoric_heat_capacity_MJ_per_m3_K": 2.66, "heat_carriers": {"median_free_path_nm": 58, "median_speed_km_per_s": 3.6, "median_lifetime_ps": 12, "percent_of_heat_capacity_that_carries_half_the_heat": 1.0}, "frequency_below_which_heat_is_carried_cm-1": {"50%": 84, "90%": 186}, "percent_of_heat_by_frequency_cm-1": {"0 to 50": 22, "50 to 100": 40, "100 to 150": 22, "150 to 200": 8, "200 to 250": 3, "250 to 300": 3, "over 300": 3}, "percent_of_heat_by_branch": {"1": 23, "2": 20, "3": 7, "4": 5, "5": 13, "6": 6, "7 to 90": 26}, "modes_that_carry_the_most_heat": [{"branch": 5, "at": "q = (0, 0, 1/3)", "equivalent_wavevectors": 2, "frequency_cm-1": 60, "speed_km_per_s": 8.3, "lifetime_ps": 63, "percent_of_heat": 6.1}, {"branch": 2, "at": "q = (0, 0, 1/3)", "equivalent_wavevectors": 2, "frequency_cm-1": 29, "speed_km_per_s": 4.0, "lifetime_ps": 140, "percent_of_heat": 3.2}, {"branch": 1, "at": "q = (0, 1/5, 1/3)", "equivalent_wavevectors": 4, "frequency_cm-1": 39, "speed_km_per_s": 3.3, "lifetime_ps": 80, "percent_of_heat": 3.1}, {"branch": 1, "at": "q = (0, 0, 1/3)", "equivalent_wavevectors": 2, "frequency_cm-1": 28, "speed_km_per_s": 3.9, "lifetime_ps": 130, "percent_of_heat": 2.8}, {"branch": 2, "at": "q = (1/5, 0, 0)", "equivalent_wavevectors": 2, "frequency_cm-1": 41, "speed_km_per_s": 3.9, "lifetime_ps": 84, "percent_of_heat": 2.8}, {"branch": 2, "at": "q = (0, 1/5, 0)", "equivalent_wavevectors": 2, "frequency_cm-1": 40, "speed_km_per_s": 3.8, "lifetime_ps": 87, "percent_of_heat": 2.8}, {"branch": 1, "at": "q = (1/5, 0, 1/3)", "equivalent_wavevectors": 4, "frequency_cm-1": 38, "speed_km_per_s": 3.2, "lifetime_ps": 75, "percent_of_heat": 2.7}, {"branch": 1, "at": "q = (1/5, 1/5, 1/3)", "equivalent_wavevectors": 8, "frequency_cm-1": 61, "speed_km_per_s": 3.7, "lifetime_ps": 28, "percent_of_heat": 2.3}], "heat_capacity_weighted_anharmonic_linewidth_percent_of_frequency": 1.5, "cubic_forces_at_classical_thermal_displacements_percent_of_harmonic": 14, "four_phonon_percent_of_heat_carrying_phonons_scattering": 4, "tunnelling_percent_of_conductivity": 5}, "structure": {"cell": {"a": 6.657, "b": 6.662, "c": 15.678}, "sites": [["Ti", "2a", 0, 0, 0], ["Ti", "4l", 0, 0.5, 0.2995], ["Sn", "2c", 0.5, 0, 0.5], ["Sn", "4k", 0, 0, 0.1993], ["Sn", "4k", 0, 0, 0.3975], ["Sn", "4l", 0, 0.5, 0.0995], ["O", "4h", 0.1942, 0, 0.5], ["O", "4i", 0, 0.2972, 0], ["O", "8n", 0, 0.3088, 0.2032], ["O", "8n", 0, 0.3092, 0.3955], ["O", "8o", 0.1912, 0, 0.0959], ["O", "8o", 0.2029, 0, 0.2987]], "relaxed_in": "r²SCAN", "starting_structure": "a calculated one from the Materials Project"}, "ground_state": {"method": "r²SCAN", "program": "dft", "energy_above_hull_meV_per_atom": 30, "magnetic_order": "none"}, "notes_on_the_results": {"notes": ["The conductivity would be 4% higher without four-phonon scattering, and 1% higher in the relaxation-time approximation.", "Our own correction for the longest sound waves, which phono3py's mesh samples poorly, gives 16% of the conductivity.", "The grains' walls are taken to scatter every phonon. The conductivity in grains includes 0.84 W/(m K) of tunnelling, which was calculated again with the walls' scattering added to the modes' widths. The values by axis within one grain include tunnelling.", "Tunnelling isn't calculated again for the mean values without four-phonon scattering and with one isotope of each element, but is held at 0.83 W/(m K).", "By the fitted force constants, the lowest optical mode at Γ is 76 cm⁻¹, moving the atoms mostly along b, with 64% of its kinetic energy on Sn (36% on Sn2 and 17% on Sn3), 21% on Ti (21% on Ti2) and 15% on O; and the lowest mode of the waves that double the cell, at q = (0, 0, 1/2), is 41 cm⁻¹, moving the atoms mostly along b, with 68% of its kinetic energy on Sn (34% on Sn3 and 18% on Sn1), 21% on O and 11% on Ti (11% on Ti2). A mode can be low because its atoms are heavy, so these shares needn't show which atom is held most loosely.", "A separate calculation of its harmonic spectrum, by frozen waves, found no imaginary mode at its own wavevectors."]}, "run_times": {"this_property": ["Drawing of randomly displaced supercells: 2 s on 4 vCPUs (Intel Xeon).", "r²SCAN single point, 52 runs: from 11 s (90 atoms, 4 k-points) to 34 s (150 atoms, 4 k-points) on 16 vCPUs, summing to 17 min.", "r²SCAN DFPT permittivity and Born charges with their ground state (30 atoms, 50 k-points, further k-points of its own for the field's response): 46 s on 16 vCPUs (AMD EPYC).", "phono3py and FourPhonon, phonon Boltzmann transport with three-phonon scattering and randomly sampled four-phonon processes, after a fit of force constants to given forces (30 atoms, 150 three-phonon q-points): 6.2 min on 16 vCPUs (AMD EPYC).", "Together these used 6.3 vCPU-hours."]}}